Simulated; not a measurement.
{"property": "core-level binding energies and their shifts (XPS)", "surface": "bare Ru(0001)", "species": "What this step leaves on the surface.", "step": "Further dissociation, on bare Ru(0001): first ZnEt₂ dissociates at its bond to Et; and in this step the fragment gives Et to the face", "equation": "ZnEt* → Zn* + Et*", "notation": "A star marks what is bound to the surface. Et is ethyl.", "molecules": ["ZnEt₂, diethylzinc (DEZ)"], "structure_from": "r²SCAN+rVV10 in our DFT code relaxed it, after a search with a learned potential. In that functional the step's energy is -0.26 eV, where a negative one is downhill. That doesn't show that the step occurs, and the product may have lower forms.", "series": ["Core levels after a step on several surfaces: first ZnEt₂ dissociates at its bond to Et; and in this step the fragment gives Et to the face, changing the surface", "Core levels after a step on bare Ru(0001): ZnEt₂ loses one Et after another, the first as it arrives from the gas, changing the number of ligands already lost"], "slab": "The slab was cut from the bulk crystal, with 4 atomic layers. The lowest 2 are held at the bulk's places. Here its cell has 64 Ru, Zn, 4 C and 10 H in all, on 1.01 nm², which makes 0.99 of the added species per nm².", "definition": "A binding energy is the energy that takes one electron out of that atom's core shell, with the other electrons relaxed and the nuclei held, as in the main line of an X-ray photoelectron spectrum (XPS). It counts from the Fermi level. For a shift from a gas, the clean face's work function is added. A shift is this line less the other, so that a positive one is a higher binding energy. Its initial-state part is the change in the depth of the shell's Kohn–Sham level without a hole, and its final-state part is the rest, which is negative where the hole is better screened. Satellites, multiplets and vibrations are left out.", "method": "Plane-wave PAW DFT in VASP 6.6.1, in r²SCAN, RPBE and PBEsol, all on that one structure, with a cutoff of 450 eV, real-space projectors, Gaussian smearing of 0.15 eV, a shifted 3×3 mesh, and the Coulomb kernel cut off across the vacuum. The PAW files are Ru, Zn, C and H. Each energy is the difference of two self-consistent total energies, with and without the hole (ΔSCF). The hole is spherical and has no spin, and the rest of the core is frozen. The runs have no spin. The electron goes to the Fermi level. Our own classical correction, for a charge and its mirror image with the calculated dipole, takes out the repulsion of the hole's periodic images. Charges are Bader's, from critic2, and count the hole's own. They're only a rough guide to a shift, since a hole makes its atom's basin swell, and the border between two atoms of one element moves easily. So a species' gain of Bader electrons overstates what the hole draws from the slab, most of all where its atom is bonded to the surface. A bond here is a distance within about 0.4 Å of the sum of two covalent radii.", "scale": "The calculation gives only differences, so each functional is made to match one measured line of each element, which no shift depends on: Zn 2p3/2 at 1021.8 eV from the Fermi level in zinc (as given by the X-Ray Data Booklet); C 1s at 290.84 eV in CH4 gas (as given by Wang and Chong, 2025); Ru 3d5/2 at 280 eV from the Fermi level in ruthenium (as given by the X-Ray Data Booklet).", "known_errors": "Our lab check was on faces of metals, clean and with atoms or small molecules. r²SCAN missed 19 measured shifts of the substrate's own top atoms by 0.07 eV on average, or 20% of their mean size (RPBE by 0.06 eV and PBEsol by 0.06 eV), and by 0.1 at most, and had the right sign in 15 of the 15 of 0.2 eV or more. It missed 34 binding energies by 0.20 eV on average, or 0.05% (RPBE by 0.26 eV and PBEsol by 0.27 eV), and by 0.7 at most. In a change of those from one species or surface to another it missed by 0.29 eV, or 23% of the changes' mean size. That met our own marks. It had no case like this one, with such a species on this sort of substrate, so these values' errors may be larger. The scale of Zn is set in a metallic crystal, and carries over to other materials less well. On such scales r²SCAN's binding energies of gases were off from measurements by -0.1 to +0.1 eV for Sn, -1.2 to -0.3 eV for Ti, -1.1 to -0.3 eV for Cr, +0.3 to +0.4 eV for Fe and +0.2 to +0.9 eV for Co (at most 0.3%), and no other element was tested. A distance between such a line and another element's has that error too, and shifts between like compounds should be surer. On the molecules by which we chose the PAW files, r²SCAN's shifts differed on average from those of all-electron PySCF, whose whole core relaxes, by 0.14 eV for Zn (6%; 3 molecules; 0.29 eV in the final-state part alone), 0.05 eV for C (1%; 10 molecules; 0.03 eV in the final-state part alone) and 0.34 eV for Ru (5%; 3 molecules; 0.07 eV in the final-state part alone). In tests on Al, Cu or Ru, a line moved by 0.02 eV on average and 0.07 at most with the holes twice as far apart, at the same coverage (6 holes, in PBEsol); by 0.01 eV on average and 0.02 at most with a finer k-mesh (6 holes, in PBEsol); by 0.04 eV on average and 0.14 at most with a cutoff of 600 eV and exact projectors (6 holes, in r²SCAN). At the top of a tall species the holes' distance moved one by 0.11 eV. No thicker slab of a metal was tested. No shift of a surface species from a free molecule was checked against measurements, and such a one also has the error of the face's vacuum level. The lines are for this coverage, and include the field of the species in the other cells. In three PBEsol tests outside metals, a quarter of the coverage moved a line by 0.14 to 0.37 eV, or 14 to 27% of the species' change to the vacuum level. A line also depends on its structure: bonds 0.02 Å shorter moved one molecule's Hf 4f by 0.22 eV.", "substrate": {"about": "Its own lines are of a hole in a supercell of 96 atoms of the bulk crystal, at the slab's calculated lattice. The scales' crystals have lattices of their own, so even a pure metal's line can differ a little from the one that sets its scale.", "binding_energy_eV": {"Ru 3d5/2": {"r²SCAN": 279.99, "RPBE": 280.0, "PBEsol": 279.99}}, "clean_face's_work_function_eV": {"r²SCAN": 5.05, "RPBE": 4.87, "PBEsol": 5.17}, "work_function_with_the_species_in_r²SCAN_eV": 3.9}, "lines": [{"line": "Zn 2p3/2", "atom": "Zn1", "which_is": "Zn, bonded to 3 Ru of the surface", "atoms_like_it_with_itself": 1, "bond_lengths_ang": {"surface Ru": [2.52, 2.55, 2.56]}, "height_over_the_clean_face's_outermost_heavy_atom_ang": 2.0, "binding_energy_eV": {"r²SCAN": 1021.19, "RPBE": 1021.23, "PBEsol": 1021.22}, "shifts": [{"from": "free ZnEt2's Zn bonded to 2 C", "eV": {"r²SCAN": -2.18, "RPBE": -2.18, "PBEsol": -1.97}, "initial-state_part_in_r²SCAN_eV": 1.0, "final-state_part_in_r²SCAN_eV": -3.18}], "in_r²SCAN": {"bader_charge_without_and_with_the_hole_e": [0.17, 0.32], "species'_gain_of_bader_electrons_with_the_hole": 0.85, "correction_for_the_hole's_images_already_included_eV": 0.0}}, {"line": "C 1s", "atom": "C2", "which_is": "C in C2H5, bonded to 2 H and C, and to 3 Ru of the surface", "atoms_like_it_with_itself": 2, "bond_lengths_ang": {"H": [1.15, 1.15], "C": [1.54], "surface Ru": [2.17, 2.37, 2.38]}, "height_over_the_clean_face's_outermost_heavy_atom_ang": 1.8, "binding_energy_eV": {"r²SCAN": 284.43, "RPBE": 284.48, "PBEsol": 284.58}, "shifts": [{"from": "free ZnEt2's C bonded to 2 H, C and Zn", "eV": {"r²SCAN": 0.02, "RPBE": -0.08, "PBEsol": 0.13}, "initial-state_part_in_r²SCAN_eV": 3.11, "final-state_part_in_r²SCAN_eV": -3.09}], "in_r²SCAN": {"bader_charge_without_and_with_the_hole_e": [-0.3, -1.05], "species'_gain_of_bader_electrons_with_the_hole": 0.77, "correction_for_the_hole's_images_already_included_eV": 0.0}}, {"line": "C 1s", "atom": "C3", "which_is": "C in C2H5, bonded to 3 H and C", "atoms_like_it_with_itself": 2, "bond_lengths_ang": {"H": [1.09, 1.09, 1.1], "C": [1.54]}, "height_over_the_clean_face's_outermost_heavy_atom_ang": 3.0, "binding_energy_eV": {"r²SCAN": 284.65, "RPBE": 284.67, "PBEsol": 284.61}, "shifts": [{"from": "free ZnEt2's C bonded to 3 H and C", "eV": {"r²SCAN": -0.67, "RPBE": -0.8, "PBEsol": -0.63}, "initial-state_part_in_r²SCAN_eV": 1.68, "final-state_part_in_r²SCAN_eV": -2.35}], "in_r²SCAN": {"bader_charge_without_and_with_the_hole_e": [-0.01, -1.07], "species'_gain_of_bader_electrons_with_the_hole": 0.64, "correction_for_the_hole's_images_already_included_eV": -0.05}}, {"line": "Ru 3d5/2", "atom": "Ru4", "which_is": "surface Ru bonded to H and 9 Ru, and to C of the species", "atoms_like_it_with_itself": 4, "bond_lengths_ang": {"H": [1.95], "Ru": "2.57 to 2.76", "species C": [2.38]}, "height_over_the_clean_face's_outermost_heavy_atom_ang": 0.0, "binding_energy_eV": {"r²SCAN": 279.79, "RPBE": 279.8, "PBEsol": 279.81}, "shifts": [{"from": "the substrate's own line", "eV": {"r²SCAN": -0.2, "RPBE": -0.2, "PBEsol": -0.18}, "initial-state_part_in_r²SCAN_eV": -0.16, "final-state_part_in_r²SCAN_eV": -0.04}], "in_r²SCAN": {"bader_charge_without_and_with_the_hole_e": [0.05, -0.23], "range_of_the_like_atoms'_initial-state_shifts_from_this_one_eV": [-0.05, 0.02], "correction_for_the_hole's_images_already_included_eV": 0.0}}, {"line": "Ru 3d5/2", "atom": "Ru5", "which_is": "surface Ru bonded to 9 Ru, and to C of the species", "atoms_like_it_with_itself": 2, "bond_lengths_ang": {"Ru": "2.59 to 2.75", "species C": [2.17]}, "height_over_the_clean_face's_outermost_heavy_atom_ang": 0.1, "binding_energy_eV": {"r²SCAN": 279.78, "RPBE": 279.78, "PBEsol": 279.79}, "shifts": [{"from": "the substrate's own line", "eV": {"r²SCAN": -0.22, "RPBE": -0.21, "PBEsol": -0.2}, "initial-state_part_in_r²SCAN_eV": -0.15, "final-state_part_in_r²SCAN_eV": -0.07}], "in_r²SCAN": {"bader_charge_without_and_with_the_hole_e": [0.1, -0.2], "correction_for_the_hole's_images_already_included_eV": 0.0}}, {"line": "Ru 3d5/2", "atom": "Ru6", "which_is": "surface Ru bonded to 9 Ru, and to Zn of the species", "atoms_like_it_with_itself": 3, "bond_lengths_ang": {"Ru": "2.56 to 2.81", "species Zn": [2.55]}, "height_over_the_clean_face's_outermost_heavy_atom_ang": 0.0, "binding_energy_eV": {"r²SCAN": 279.6, "RPBE": 279.6, "PBEsol": 279.62}, "shifts": [{"from": "the substrate's own line", "eV": {"r²SCAN": -0.4, "RPBE": -0.4, "PBEsol": -0.38}, "initial-state_part_in_r²SCAN_eV": -0.33, "final-state_part_in_r²SCAN_eV": -0.07}], "in_r²SCAN": {"bader_charge_without_and_with_the_hole_e": [-0.13, -0.4], "correction_for_the_hole's_images_already_included_eV": 0.0}}], "agreement_of_the_functionals": {"shifts_whose_sign_they_agree_on": 5, "shifts_whose_sign_they_disagree_on": 0, "other_shifts_within_0.1_eV_of_zero_in_one_or_more": 1, "their_mean_span": "0.11 eV, or 18% of the shifts' mean size"}, "clean_face's_top_atoms'_binding_energies_in_r²SCAN_eV": ["Ru bonded to 9 Ru, 0.0 Å deep: 279.65", "Ru bonded to 12 Ru, 2.0 Å deep: 280.16"], "structure": {"about": "In Å, with z along the outward normal. The atoms with lines are numbered, and the rest of the species and the slab's nearest atoms follow.", "cell_ang": [[10.788, 0.0, 0.0], [-5.394, 9.343, 0.0], [0.0, 0.0, 21.0]], "atoms": ["Zn1 0.00 0.00 0.00", "C2 0.03 4.58 -0.23", "C3 0.04 3.73 1.05", "Ru4 -1.34 5.46 -1.96", "Ru5 0.03 3.22 -1.92", "Ru6 -1.37 0.85 -1.97", "C -4.48 0.52 1.02", "C -5.25 0.10 -0.23", "H -5.00 0.21 1.93", "H -3.48 0.08 1.02", "H -4.36 1.61 1.05", "H -6.31 0.51 -0.07", "H -5.44 -1.03 -0.08", "H 0.04 4.36 1.94", "H -0.84 3.08 1.08", "H 0.92 3.09 1.07", "H -0.86 5.30 -0.08", "H 0.92 5.31 -0.08", "Ru -5.35 -1.49 -1.97", "Ru 1.39 5.47 -1.96", "Ru -6.71 0.83 -1.96", "Ru -4.07 0.79 -1.92", "Ru 0.03 -1.58 -1.97", "Ru -2.66 1.61 -4.05", "Ru 1.40 0.85 -1.97", "Ru -1.32 3.93 -4.02", "Ru -2.67 6.28 -4.02", "Ru 1.38 3.93 -4.02", "Ru -1.33 -0.73 -4.03", "Ru 0.03 6.27 -4.02", "Ru 0.03 1.59 -4.05", "Ru -2.70 3.13 -1.98", "Ru -2.62 -1.50 -1.97", "Ru -4.02 5.50 -1.98", "Ru 2.75 3.15 -1.98", "Ru -2.72 7.83 -1.97", "Ru -5.36 3.19 -1.97"]}, "run_times": ["the ground state of a slab in VASP, in PBEsol and then RPBE and then r²SCAN (79 atoms): 2,345 s on 16 vCPUs (AMD EPYC).", "a core hole of a slab in VASP, in PBEsol and then RPBE and then r²SCAN, 6 runs (79 atoms): 1,101 to 2,114 s each on 16 vCPUs (AMD EPYC)."]}